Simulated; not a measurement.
{"formula": "LiFePtO4", "space_group": "Imma", "property": "refractive index and optical absorption", "method": {"name": "r²SCAN+U by independent particles, moved to HSE06's gap, without excitons, local fields, phonons or spin–orbit coupling", "program": "dft", "known_error": "We have no test on magnets, and in our tests on 54 other crystals with direct gaps over 1.2 eV, it missed the refractive index measured below the gap by 3% on average."}, "notes": ["In a magnet one shift for all transitions is crude, and those within an ion's own shell, which colour many such crystals, are missing. If p, d or f levels of Pt form a band edge, spin–orbit coupling mixes them, which can brighten a weak or forbidden transition, though not one that parity forbids, and can shrink the spread between polarisations.", "The onsets share the error of HSE06's gap. In our tests on 44 magnetic insulators of 3d metals, HSE06 missed the measured gap, mostly an edge of absorption, by 0.7 eV on average, and was usually too wide.", "The remaining notes are on the crystal's structure and ground state.", "In our tests on oxides, the gap in r²SCAN with a U missed measured ones by 0.5 eV on average, and was about as often too wide as too narrow.", "r²SCAN+U can choose the wrong magnetic order, or give one to a crystal that really has none."], "values": {"refractive_index_at_long_wavelengths": 2.24, "electronic_permittivity": 5.0, "refractive_index_at_589_nm": 2.33, "refractive_index_at_589_nm_by_polarisation": {"along a": 2.28, "along b": 2.4, "along c": 2.31}, "birefringence_at_long_wavelengths": 0.118, "birefringence_at_589_nm": 0.122, "abbe_number": null, "onset_of_direct_absorption_at_1_per_μm_eV": 2.85, "onset_above_band_gap_eV": 0.13, "onset_of_direct_absorption_at_10_per_μm_eV": 3.99, "direct_absorption_at_589_nm_per_μm": 0, "efficiency_of_an_ideal_solar_cell_0.5_μm_thick_by_direct_absorption_percent": 5.0}, "structure": {"cell": {"a": 5.934, "b": 6.121, "c": 8.507}, "sites": [["Li", "4e", 0, 0.25, 0.6399], ["Fe", "4c", 0.25, 0.25, 0.25], ["Pt", "4a", 0, 0, 0], ["O", "8h", 0, 0.0257, 0.2381], ["O", "8i", 0.2242, 0.25, 0.0083]], "relaxed_in": "r²SCAN+U (U = 2.5 eV on Fe)", "starting_structure": "a calculated one, made by putting other elements into a structure from the Materials Project or the Crystallography Open Database and relaxing it with the learned potential PET-OMat"}, "ground_state": {"method": "r²SCAN+U", "program": "dft", "energy_above_hull_meV_per_atom": 0, "magnetic_order": "antiferromagnetic"}, "notes_on_the_results": {"notes": ["Every transition is moved up by 1.08 eV, which makes the least direct gap 2.72 eV, as in HSE06. That is also its band gap.", "The transition across r²SCAN+U's least direct gap is weak: its Kane energy 2|p|²/m is 0.01 eV, as a mean over polarisations (0.00 along a, 0.04 along b and 0.00 along c). The first transition at that point whose mean Kane energy is 1 eV or more lies 2.23 eV higher.", "Some polarisation reaches 1 per μm at 2.81 eV, and at 3.27 eV all of them do, a spread of 0.47 eV. By axis, it is first reached at 2.81 eV along a, 3.27 eV along b and 3.01 eV along c. In between, the strongest absorption falls back to 1.0 per μm, at 3.00 eV.", "Up to 10 eV, the mean ε₂, smoothed by 0.1 eV, has a peak of 9.8 at 6.8 eV.", "The mean index rises by 0.0823 from 656 to 486 nm, for an Abbe number of 16.2, which doesn't count, since the crystal absorbs at or near those wavelengths.", "Sunlight (AM1.5G) offers 3.8 mA/cm² above the band gap of 2.72 eV, of which a film 500 nm thick on a mirror, with no reflection at its front, absorbs 2.3. With only the radiative loss of a perfect absorber with that gap, a film's efficiency would be 5.0%."]}, "run_times": {"this_property": ["HSE06 single point with band energies (28 atoms, 24 k-points, bands at 6 k-points, spin-polarised): 53 s on 16 vCPUs (AMD EPYC).", "r²SCAN+U single point with independent-particle optics (28 atoms, 144 k-points, 72-point k-mesh for the optics, 235 bands, k·p interpolation between the k-points, spin-polarised): 95 s on 16 vCPUs (AMD EPYC).", "r²SCAN+U single point with independent-particle optics (28 atoms, 144 k-points, 1 k-point for the optics, 78 empty bands, spin-polarised): 93 s on 16 vCPUs (AMD EPYC).", "Together these used 64 vCPU-minutes."]}}